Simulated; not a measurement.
{"formula": "SrHfO3", "space_group": "Cmcm", "property": "relaxed structure and formation energy", "method": {"name": "r²SCAN", "program": "dft", "known_error": "On oxides and halides in our tests, it missed measured formation enthalpies by 0.07 eV per atom and volumes by 1% on average. Its competing phases and elements may have used one too. Put on one zero, their energies agreed within 0.13 meV per atom in nine of ten, but about one magnetic run in fifty ended in another state."}, "notes": ["A learned potential took the relaxation's first steps, and DFT finished it. No distortion of lower symmetry was looked for, except any that an order of spins or orbitals brings, so the crystal may be unstable against one.", "The values with spin–orbit coupling rest on a further run, with no atom moved. All the others leave it out.", "The hull is built from a list of measured and predicted phases of these elements, in the same method. Most of those were relaxed by a learned potential and then loosely by DFT, which in a few left the potential's cell as it was.", "In our tests the cohesive energies of 22 transition metals missed by 0.4 eV per atom on average, and a compound carries its elements' errors in proportion.", "A label such as Sr1 counts that element's sites, in the structure's order.", "The formation energy is relative to fcc Sr (ferromagnetic in r²SCAN, unlike the real metal; the moments lower that metal by about 8 meV per Sr atom), hcp Hf and O₂ molecules.", "The gap in r²SCAN is typically 20 to 30% too narrow, by our tests."], "caution": "Some of these results are doubtful; see the notes after them.", "values": {"formation_energy_eV_per_atom": -3.647, "energy_above_hull_meV_per_atom": 0, "cohesive_energy_eV_per_atom": 6.98, "band_gap_eV": 4.58, "gap_is_direct": false, "least_direct_gap_eV": 4.6, "density_g_per_cm3": 7.63, "volume_Å3_per_atom": 13.68, "magnetic_order": "none", "formation_energy_with_spin_orbit_eV_per_atom": -3.645, "band_gap_with_spin_orbit_eV": 4.54, "least_direct_gap_with_spin_orbit_eV": 4.56, "dimensions_of_bonding": 3, "is_polar": false, "nearest_neighbours_Å": {"Hf–O": 2.08, "Sr–O": 2.52}, "neighbours": {"Sr1": "10 O at 2.69 to 3.10 Å [2 more O at 3.38 Å]", "Sr2": "12 O (4 at 2.52 to 2.56 and 8 at 2.94 to 3.23 Å) [distorted SrO₁₂ cuboctahedron]", "Hf": "6 O at 2.08 Å [HfO₆ octahedron]", "O1": "2 Hf at 2.08 Å (164° apart) and 4 Sr (2 at 2.69 and 2 at 3.10 Å)", "O2": "2 Hf at 2.08 Å (155° apart) and 3 Sr (1 at 2.52, 1 at 2.84 and 1 at 2.94 Å)", "O3": "2 Hf at 2.08 Å (160° apart) and 4 Sr (2 at 2.56 to 2.72 and 2 at 3.10 to 3.23 Å)"}, "shortest_distances_of_other_pairs_Å": {"Sr–Hf": 3.49}, "lowest_mixture_of_other_formulas": [{"formula": "Sr4Hf3O10", "space_group": "Cmce", "share_of_atoms": 0.773, "formation_energy_eV_per_atom": -3.562, "structure_is_from": "the Materials Project"}, {"formula": "Sr2Hf7O16", "space_group": "R-3", "share_of_atoms": 0.227, "formation_energy_eV_per_atom": -3.738, "structure_is_from": "the Materials Project"}], "energy_above_that_mixture_meV_per_atom": -44}, "measured": ["Measured on SrHfO3 (cubic perovskite, Pm-3m): band gap 6.1 eV.", "Measured on SrHfO3 (Pnma): band gap 6.1 eV (film, spectroscopic ellipsometry).", "Measured on SrHfO3 (orthorhombic perovskite, Pnma): density 7.6 g/cm³.", "Measured on SrHfO3 (perovskite): density 7.74 g/cm³ (from unit-cell volume).", "Measured on SrHfO3 (monoclinic): formation enthalpy -1827 kJ/mol.", "Measured on SrHfO3 (monoclinic): formation enthalpy -1783.6 kJ/mol (298 K).", "Measured on SrHfO3 (Pnma): formation enthalpy -426.26 kcal/mol (298 K)."], "structure": {"cell": {"a": 8.13, "b": 8.225, "c": 8.183}, "sites": [["Sr", "4c", 0, 0.0065, 0.25], ["Sr", "4c", 0, 0.51, 0.25], ["Hf", "8d", 0.25, 0.25, 0], ["O", "8e", 0.2143, 0, 0], ["O", "8f", 0, 0.2832, 0.0434], ["O", "8g", 0.2053, 0.746, 0.25]], "relaxed_in": "r²SCAN", "before_relaxation": {"source": "a calculated one from the Materials Project", "space_group": "Cmcm", "cell": {"a": 8.111, "b": 8.201, "c": 8.159}, "sites": [["Sr", "4c", 0, 0.0066, 0.25], ["Sr", "4c", 0, 0.5095, 0.25], ["Hf", "8d", 0.25, 0.25, 0], ["O", "8e", 0.217, 0, 0], ["O", "8f", 0, 0.281, 0.0419], ["O", "8g", 0.2071, 0.7466, 0.25]]}}, "notes_on_the_results": {"notes": ["Through its 10 O, Sr1 shares faces with 3 Sr and 4 Hf, edges with 3 Sr and 4 Hf, and corners with 10 Sr. Through its 12 O, Sr2 shares faces with 5 Sr and 8 Hf, an edge with 1 Sr, and corners with 10 Sr. Through its 6 O, Hf shares faces with 6 Sr, edges with 2 Sr, and corners with 6 Hf (Hf–O–Hf 155 to 164°).", "Another structure of this formula, one from the Materials Project in space group Pnma, lies 5 meV per atom below the crystal, which counts as a tie, and has nearly the same volume.", "The relaxed crystal is itself among the listed phases, one from the Materials Project, and the Materials Project or the COD lists a sample in its space group.", "No moments survive from a start with parallel spins.", "The band gap is indirect, from a point near k = (0.33, 0, 0) to Γ. At their nearest, the two edges' k-points lie 0.26 Å⁻¹ apart. The least direct gap lies at Γ. Here k is in the reciprocal axes of the conventional cell."]}, "run_times": {"relaxation_and_ground_state": ["r²SCAN single point, 3 runs (20 atoms): from 9 s (32 k-points) to 19 s (150 k-points) on 4 vCPUs (AMD EPYC), summing to 45 s.", "r²SCAN relaxation (20 atoms, 32 k-points, 4 steps): 13 s on 4 vCPUs (AMD EPYC).", "r²SCAN single point with band energies (20 atoms, 32 k-points, bands at 59 k-points): 11 s on 16 vCPUs (AMD EPYC).", "r²SCAN single point with band energies (20 atoms, 32 k-points, bands at 11 k-points): 14 s on 4 vCPUs (AMD EPYC).", "r²SCAN+SOC single point with band energies (20 atoms, 32 k-points, bands at 12 k-points): 18 s on 16 vCPUs (AMD EPYC).", "Together these used 13 vCPU-minutes."]}}